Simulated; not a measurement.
{"formula": "Rb2GeS3", "space_group": "C2/m", "property": "point defect", "of": {"defect": "S vacancy", "site": ["S", "4i", 0.3873, 0, 0.5949]}, "method": {"name": "HSE06 supercell at one k-point, with the atoms held where r²SCAN+rVV10 left them after a search in PBEsol, and corrected for its size", "program": "VASP 6.6.1, with our DFT code for the band gap and the permittivities, and pydefect 0.10.1 for the correction", "known_error": "Seven anion vacancies' levels were 0.5 eV from measured ones on average."}, "notes": ["The remaining notes are on the crystal's structure and ground state.", "The gap in r²SCAN+rVV10 is typically 20 to 30% too narrow, by our tests."], "caution": "Some of these results are doubtful; see the notes after them.", "values": {"host_band_gap_eV": 3.39, "stable_charges": [2, 1, 0], "further_charges_may_be_stable": true, "transition_levels": [{"charges": "+2/+1", "above_valence_band_eV": 0.54, "below_conduction_band_eV": 2.85}, {"charges": "+1/0", "above_valence_band_eV": 1.05, "below_conduction_band_eV": 2.34}]}, "structure": {"cell": {"a": 13.328, "b": 6.864, "c": 9.581, "beta": 124.89}, "sites": [["Rb", "4i", 0.082, 0, 0.3626], ["Rb", "4i", 0.3059, 0, 0.1844], ["Ge", "4i", 0.3804, 0, 0.8144], ["S", "4g", 0, 0.2552, 0], ["S", "4i", 0.2035, 0, 0.7739], ["S", "4i", 0.3873, 0, 0.5949]], "relaxed_in": "r²SCAN+rVV10", "starting_structure": "a measured one from the Crystallography Open Database"}, "ground_state": {"method": "r²SCAN+rVV10", "program": "our DFT code", "energy_above_hull_meV_per_atom": 0, "magnetic_order": "none"}, "notes_on_the_results": {"notes": ["Charges from +2 to 0 were calculated, in a supercell of 48 atoms whose images lie 11.8 Å apart. There, at one mean-value k-point, away from Γ, VASP relaxed seven defect structures with PBEsol, and then, with r²SCAN+rVV10, the best at each charge that the defect held. A relaxation stops, often at its first step in the second functional, once it is predicted to gain under 4 meV more in the first or 8 meV in the second, and that gain is counted. One that runs out of steps may have up to 50 meV left. The size correction (after Kumagai and Oba) uses a static permittivity of 6.2 to 7.6 by axis. Of three sites it is on the one that is lowest at a charge of +2, by 0.08 and 0.32 eV in PBEsol. Its other charges were started only there, and on another site its levels may differ.", "VASP then ran HSE06 on three of the defect's structures and on the perfect cell, with the atoms held. Those are the states that were stable in r²SCAN or might become so, and the hybrid hasn't tested any other charge. The valence-band top is the perfect cell's highest level, moved by r²SCAN's step from its k-point to the true top, and the gap of 3.4 eV is HSE06's by our DFT code.", "As the Fermi level rises through the gap, the defect's charge seems to go from +2 to +1, then 0. (+2/+1) lies 0.54 eV above the valence-band top and 2.85 eV below the conduction-band bottom. (+1/0) lies 1.05 eV above the valence-band top and 2.34 eV below the conduction-band bottom. No negative state was found to be stable in the gap.", "Counting from the valence-band top, the study from r²SCAN+rVV10's energies, in the same gap, has (+2/+1) at 0.39 eV; (+1/0) at 0.98 eV.", "At a charge of +2, its nearest Ge (at first 2.16 Å away) moves about 0.7 Å outwards. At a charge of +1, with one unpaired electron and 66% of the atoms' spin on one Ge and one S, its nearest Ge (at first 2.16 Å away) moves about 0.05 Å outwards. At a charge of 0, its nearest Ge (at first 2.16 Å away) moves about 0.35 Å inwards.", "No run was made at a negative charge, since the search stops where PBEsol shows no level of the defect's own for more electrons, so such a state isn't ruled out.", "The study in r²SCAN has these doubts, which the hybrid hasn't tested. A separate search, for the crystal's doping limits, found this defect lower, with a formation energy at the valence-band top of 7.18 eV at a charge of −2, though perhaps on another site. So a stable charge or a level may be missing or wrong here.", "In the study in r²SCAN, the last hole at a charge of +2 is bound hardly more deeply, if at all, than one that traps itself in the perfect crystal, which gains 0.33 eV with its self-interaction avoided. So it may belong or pass to the host, and that charge may not be stable. HSE06 often makes so wide a gap too narrow, by a few tenths of an eV or, in the widest, by over 2 eV, so levels may lie further from one edge or both than is given, and one just inside the true gap may be missed.", "The remaining notes are on the crystal's structure and ground state.", "Learned potentials relaxed some other structures of this formula and put them higher, and DFT didn't calculate them, so one may still be lower."]}, "run_times": {"this_property": ["Our DFT code, r²SCAN single point, 2 runs (12 atoms): 7 s (30 k-points) and 13 s (108 k-points) on 4 vCPUs (AMD EPYC).", "Our DFT code, r²SCAN single point with band energies (12 atoms, 30 k-points, bands at 69 k-points): 7 s on 16 vCPUs (AMD EPYC).", "Our DFT code, r²SCAN single point with band energies (12 atoms, 30 k-points, bands at 11 k-points): 9 s on 4 vCPUs (AMD EPYC).", "Our DFT code, HSE06 single point with band energies (12 atoms, 30 k-points, bands at 2 k-points): 1.7 min on 16 vCPUs (Intel Xeon).", "Our DFT code, r²SCAN single point with band energies (12 atoms, 60 k-points, bands at 4 k-points): 12 s on 4 vCPUs (Intel Xeon).", "Our DFT code, r²SCAN DFPT Γ-point phonons, permittivity and Born charges with their ground state (12 atoms, 45 k-points, further k-points of its own for the field's response): 37 s on 16 vCPUs (Intel Xeon).", "pydefect, finite-size charge corrections, 10 runs: 2 to 3 s each on 4 vCPUs (AMD EPYC), summing to 25 s.", "Its runs, timed or not, include those on the perfect crystal, and the semilocal search for the defect's structures."]}}